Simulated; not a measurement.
{"property": "capture of carriers at a defect's level", "host": "crystalline InGaZnO₄, with Ga and Zn ordered in rows", "formula": "InGaZnO4", "space_group": "P2/m", "defect": "Hf on a site of In next to a vacancy of In", "symbol": "Hf_In–v_In", "level": "(0/-1)", "lies_on": "site 2 of In's 2 kinds (6 O at a mean 2.19 Å in the crystal) and site 2 of In's 2 kinds (6 O at a mean 2.19 Å in the crystal)", "method": "Every value is calculated by DFT, and not measured, in our plane-wave PAW DFT code. Each is under its method's name: the screened hybrid HSE06; DD-r²SCAN, which is r²SCAN with a share of 1/ε∞ = 0.247 of unscreened exact exchange; the middle-range hybrid HISS; or plain r²SCAN, whose gap is too narrow. The cell has 168 sites, on r²SCAN's lattice, with one mean-value k-point and smooth cutoffs centred on 510 eV (HSE06 and HISS) and 540 eV (DD-r²SCAN and r²SCAN). Each charge's start came from a search of many sites, shapes and spins in r²SCAN and HSE06, on an earlier build. HSE06 relaxed those starts. To find two states that a downhill path joins, one charge's structure is then given the other charge and relaxed. Each method relaxed both states at those spins, and followed each along the line through the minima, with closed shells kept unpolarised. Lower electronic states were searched for at both minima's structures, and not at the other points. The points take a looser SCF tolerance than the default, which moved a test's energy by under 0.2 meV. Where the carrier leaves its orbital on the defect, the difference of the two curves is extended as a straight line. Levels have Kumagai and Oba's correction (Phys. Rev. B 89, 195205), and count from that method's own band edges. The ions beyond the cell are added, as a second vibration that a point charge displaces, to the relaxation energies, Huang–Rhys factors, light, barriers and cross-sections. Cross-sections follow Alkauskas, Yan and Van de Walle (Phys. Rev. B 90, 075202), on each method's anharmonic curves. All take HSE06's electron–phonon coupling with the bands within 26 meV of the edge, uncorrected for the cell's charge, and a point charge's Sommerfeld factor at HSE06's harmonic mean mass. That analysis is by our own code. There is no spin–orbit coupling, dispersion term, vibrational entropy or narrowing of the gap by vibrations.", "lab_check": {"result": "This kind missed most of the marks that were set before it was compared with measurements. Only its levels passed. The figures are HSE06's, mostly for Si, Ge and GaN, and no gate oxide or silicon nitride was checked.", "levels": "Passed in HSE06 and DD-r²SCAN, and missed in the other two. 55 of 57 were found, and missed by 0.13 eV on average (10% of the gap), and by up to 0.67. DD-r²SCAN's missed by 0.13, HISS's by 0.18 and r²SCAN's by 0.28. Differences within a host missed by 0.14 eV, which is 90% of their mean size, though those over 0.2 eV had the right sign in 93% of pairs. The only three in oxides (Ga₂O₃ and ZnO) were all about 0.4 eV too shallow (34 to 71% of their depth). HSE06's gaps of GaN and AlN are 8% too narrow, and the other hybrids' 5 to 16% too wide. Oxides' gaps may be further off.", "relaxation_energies": "Missed. 20 were too large by 0.17 eV on average (53% of the measured mean), as an offset and not a factor, and the other hybrids' were larger still. In GaN about 0.07 eV of that comes from how the measured ones are defined. Changes within a host were good to 28%, and those over 0.1 eV had the right sign in 96% of pairs. Ten phonon energies were 37% too low, largely as they leave out the ions beyond the cell.", "light": "Missed. All 16 energies were too low, by 0.45 eV on average (17%; DD-r²SCAN's missed by 12% and HISS's by 11%) and by up to 1.3 in ZnO, though changes over 0.2 eV within a host all had the right sign. Ten widths in GaN were within 11% on average, but their order was unreliable.", "cross_sections": "Missed badly. 30 of 44 got a value. The 16 that release under three times their relaxation energy were off by a median factor of 10, and by up to 10⁵. The other 14 were off by a median factor of about 6,000, and by up to 10¹⁰ or more, nearly all too low, as were all 7 at attractive centres.", "barriers": "Missed. The cross-sections' own had a value for only 11, which missed by 0.02 eV on average, or as much as their size. Of the 16 classical barriers on the curves, 8 were under 0.1 eV, and the rest were 0.12 to 2.3 eV. So a high barrier or a small cross-section here doesn't show that the real capture is slow."}, "known_error": "A random sample, of 69 levels of 25 defects, was repeated in HSE06 in a cell about twice as large, at one k-point. In gaps over 2 eV the levels moved by 0.3% of the gap on average, the relaxation energies by 1.5% of their mean and the barriers by 5% of theirs. In narrower gaps those were 1.3%, 7% and 27%, the last mostly in a few cases. Cross-sections typically moved under twofold, but at worst by over 10⁵ (in Ge). By the later, fuller set of those repeats, about one in nine distances between the minima, and one in seven Huang–Rhys factors, moved by 10% or more. Searching 26 crossings in all coordinates changed their barriers by about 20% of their mean, and lowered 5 by over 0.1 eV. In a small cell, VASP's HSE06 repeated 172 sums of the two relaxation energies to 0.3% of their mean in the wider gaps, and to 0.5% in the narrower. In one more it ended in another electronic state, and was 55% higher. A barrier that rests on an extended curve is rough. Searching 61 defects again, with three times the random moves, found a lower state at 7 of their 183 stable charges (4%).", "definitions": "Q is the mass-weighted distance along the straight line from the higher charge's minimum (x = 0) to the lower's (x = 1). A charge's relaxation energy is its energy at the other's structure above its own minimum. Its phonon energy is from the cell's curvature along Q about that minimum, and its Huang–Rhys factor counts the phonons in its relaxation. A barrier on the curves is the least classical energy at which the two states meet, with the carrier at its band's edge. Tunnelling or a crossing off the line can make a real activation energy far lower, and a repulsive centre's field adds to it. Marcus's is (released − λ)²/4λ, for the mean relaxation energy λ, where the two are within twofold. A capture is inverted if it releases more than the final charge's relaxation energy. Light's energies are vertical ones, between the level and that band's edge. They're given where they lie in the gap and both charges keep the carrier on the defect, and don't show that it glows. A width is at half height, for a Gaussian. It takes one vibration along the line for all those in the cell, and so is narrower than they would give wherever soft and stiff ones both take part. A cross-section is for direct capture by many phonons alone, into one final structure, and is the coefficient over √(3kT/m), with the density-of-states mass. It leaves out capture through excited or hydrogen-like states, other vibrations, Auger capture and light, so a real one can be far larger. The carrier is taken to be in its band, though many oxides trap holes by themselves. A host's atom between the sites, with an empty site beside it, has sometimes just swung aside by about 1 Å, with its bonds whole. A small v is a vacancy.", "notes_with_values_in_HSE06_unless_they_name_another_method": ["Some of these results are doubtful; see the notes after them."], "band_gap_eV": {"HSE06": 3.02, "DD-r²SCAN": 4.08, "HISS": 4.04, "r²SCAN": 1.79}, "level_above_valence_band_eV": {"HSE06": 0.97, "DD-r²SCAN": 1.66, "HISS": 1.57, "r²SCAN": 0.17}, "distance_between_the_minima_u½Å": {"HSE06": 2.99, "DD-r²SCAN": 3.1, "HISS": 3.19, "r²SCAN": 1.08}, "longest_move_of_an_atom_Å": {"HSE06": 0.2, "DD-r²SCAN": 0.21, "HISS": 0.22, "r²SCAN": 0.05}, "part_of_each_relaxation_energy_from_ions_beyond_the_cell_eV": 0.26, "states": [{"charge": 0, "net_spin_μB": 2, "structure_in_HSE06": "One Hf lies on a 6-fold site of In, with 6 O at 2.03 to 2.21 Å. A 6-fold site of In is empty, 3.18 Å from the Hf.", "relaxation_is_a_rough_one_from_an_extended_curve_in": "HSE06", "relaxation_energy_eV": {"HSE06": 1.03, "DD-r²SCAN": 1.18, "HISS": 1.27, "r²SCAN": 0.31}, "phonon_energy_meV": {"HSE06": 27, "DD-r²SCAN": 27, "HISS": 28, "r²SCAN": 21}, "Huang_Rhys_factor": {"HSE06": 32.0, "DD-r²SCAN": 37.0, "HISS": 40.0, "r²SCAN": 6.2}}, {"charge": -1, "net_spin_μB": 1, "structure_in_HSE06": "One Hf lies on a 6-fold site of In, with 6 O at 2.01 to 2.23 Å. A 6-fold site of In is empty, 3.17 Å from the Hf.", "relaxation_energy_eV": {"HSE06": 1.19, "DD-r²SCAN": 1.3, "HISS": 1.38, "r²SCAN": 0.35}, "phonon_energy_meV": {"HSE06": 32, "DD-r²SCAN": 32, "HISS": 33, "r²SCAN": 24}, "Huang_Rhys_factor": {"HSE06": 33.0, "DD-r²SCAN": 36.0, "HISS": 38.0, "r²SCAN": 7.5}}], "electron_capture": {"reaction": "Hf_In–v_In(0) + e⁻ → Hf_In–v_In(-1)", "centre": "neutral", "energy_released_eV": {"HSE06": 2.05, "DD-r²SCAN": 2.42, "HISS": 2.47, "r²SCAN": 1.62}, "barrier_rests_on_an_extended_curve_in": "HSE06, DD-r²SCAN, HISS and r²SCAN", "Marcus's_barrier_eV": {"HSE06": 0.2, "DD-r²SCAN": 0.28, "HISS": 0.25, "r²SCAN": 1.24}, "emitted_light_eV": {"HSE06": 0.86, "DD-r²SCAN": 1.12, "HISS": 1.09, "r²SCAN": 1.26}, "its_width_at_0_K_eV": {"DD-r²SCAN": 0.52, "HISS": 0.53, "r²SCAN": 0.35}, "absorbed_light_that_frees_the_carrier_eV": {"DD-r²SCAN": 3.6, "HISS": 3.75}, "doubts_on_the_cross_section": "The coupling was taken at a minimum beyond the stretch over which the curves follow one orbital, so it may be another orbital's. The coupling is that of one of several orbitals of nearly the same energy, so the carrier's own may differ.", "direct_multiphonon_cross_section_at_300_K_cm²": {"HSE06": 1.2e-17, "DD-r²SCAN": 1.1e-18, "HISS": 1.6e-18, "r²SCAN": 9.4e-23}, "its_range_among_the_hybrids_in_decades": 1.0, "in_HSE06": {"coupling_eV_per_u½Å": 0.024, "coupling_taken_at": "Hf_In–v_In(0)", "Sommerfeld_factor_at_300_K": 1.0, "coefficient_at_300_K_cm³_per_s": 2.8e-10, "cross_section_cm²": {"150 K": 3.5e-18, "450 K": 2.6e-17}, "its_activation_energy_near_300_K_eV": 0.05}}, "hole_capture": {"reaction": "Hf_In–v_In(-1) + h⁺ → Hf_In–v_In(0)", "centre": "attractive", "energy_released_eV": {"HSE06": 0.97, "DD-r²SCAN": 1.66, "HISS": 1.57, "r²SCAN": 0.17}, "barrier_rests_on_an_extended_curve_in": "HSE06, DD-r²SCAN and HISS", "barrier_on_the_curves_eV": {"HSE06": 0.0, "DD-r²SCAN": 0.06, "HISS": 0.02, "r²SCAN": 0.02}, "Marcus's_barrier_eV": {"HSE06": 0.0, "DD-r²SCAN": 0.04, "HISS": 0.01, "r²SCAN": 0.02}, "emitted_light_eV": {"DD-r²SCAN": 0.48, "HISS": 0.3}, "absorbed_light_that_frees_the_carrier_eV": {"HSE06": 2.16, "DD-r²SCAN": 2.96, "HISS": 2.95, "r²SCAN": 0.53}, "doubts_on_the_cross_section": "The coupling was taken at a minimum beyond the stretch over which the curves follow one orbital, so it may be another orbital's. A value over 2.1e-14 cm² passes what s-wave scattering allows at 300 K, so it only shows that the capture is very fast.", "direct_multiphonon_cross_section_at_300_K_cm²": {"HSE06": 5.9e-14, "DD-r²SCAN": 1.3e-14, "HISS": 3.8e-14, "r²SCAN": 8.9e-15}, "its_range_among_the_hybrids_in_decades": 0.7, "in_HSE06": {"coupling_eV_per_u½Å": 0.01, "coupling_taken_at": "Hf_In–v_In(0)", "Sommerfeld_factor_at_300_K": 18.0, "coefficient_at_300_K_cm³_per_s": 4.8e-07, "cross_section_cm²": {"150 K": 1.4e-13, "450 K": 3.4e-14}, "its_activation_energy_near_300_K_eV": -0.03}}, "agreement_between_methods": {"the_level_lies": {"in the gap's lower half": "HSE06, DD-r²SCAN, HISS and r²SCAN"}, "the_lower_barrier_on_the_curves_is": {"the hole's": "HSE06, DD-r²SCAN, HISS and r²SCAN"}, "the_electron's_capture_is": {"inverted": "HSE06, DD-r²SCAN, HISS and r²SCAN"}, "the_hole's_capture_is": {"not inverted": "HSE06 and r²SCAN", "inverted": "DD-r²SCAN and HISS"}, "range_of_λ_among_the_hybrids_as_percent_of_its_mean": 18}, "atoms_in_HSE06": {"orbital_that_takes_the_carrier": "By Löwdin's projections at x = 0.5 and one k-point, which can make like atoms differ, it has 80% on O7 (mostly p), and 2% on the half of the atoms that is furthest from the defect.", "bonds_and_near_distances_that_change_most_Å_from_0_to_-1": ["Zn1–O13 2.208 → 2.426", "In2–O7 2.238 → 2.064", "In1–O7 2.209 → 2.041", "Zn1–O7 2.030 → 1.892", "O9–O2 3.680 → 3.768", "Ga2–O11 2.183 → 2.105", "O9–O1 4.837 → 4.904", "O10–O7 3.632 → 3.696", "O12–Ga1 2.155 → 2.092"], "shortest_distances_between_a_vacancy's_neighbours_Å": ["O–O 3.10 → 3.11 (2.86 in the perfect crystal)", "O–O 3.10 → 3.12 (2.86 in the perfect crystal)", "O–O 3.11 → 3.13 (2.95 in the perfect crystal)", "O–O 3.14 → 3.14 (2.86 in the perfect crystal)", "O–O 3.14 → 3.16 (2.86 in the perfect crystal)", "O–O 3.20 → 3.25 (2.95 in the perfect crystal)"], "columns": "atom | place at x = 0, in Å from the defect's middle | move to x = 1, in Å | moments at x = 0 and 1, in μB | Bader charges likewise", "nearest_atoms": ["Hf1 | 0.80 -1.38 0.00 | 0.00 0.02 0.00 | 0.00 0.00 | 2.78 2.77", "O1 | -0.74 -0.76 1.17 | -0.01 0.00 0.00 | 0.01 0.01 | -1.34 -1.34", "O2 | 1.03 0.26 -1.18 | 0.02 -0.03 -0.03 | 0.01 0.00 | -1.34 -1.34", "O3 | 2.44 -0.55 1.01 | -0.01 -0.02 0.02 | 0.00 0.00 | -1.36 -1.36", "O4 | -0.74 -2.39 -1.02 | 0.00 0.01 0.00 | 0.00 0.00 | -1.36 -1.36", "O5 | 2.42 -2.40 -1.09 | 0.00 0.00 0.00 | 0.00 0.00 | -1.37 -1.38", "O6 | 0.87 -3.30 1.09 | -0.01 -0.01 -0.01 | 0.00 0.00 | -1.37 -1.37", "O7 | 1.00 2.40 1.12 | 0.04 0.02 -0.06 | 0.87 0.00 | -0.73 -1.29", "O8 | -2.58 0.34 -1.12 | 0.00 0.01 0.00 | 0.87 0.87 | -0.73 -0.73", "O9 | -0.77 3.48 -1.18 | -0.02 0.05 -0.03 | 0.01 0.00 | -1.31 -1.32", "O10 | -2.63 2.40 1.19 | -0.02 0.00 0.01 | 0.01 0.01 | -1.31 -1.31", "In1 | 2.52 1.36 -0.09 | -0.06 0.06 0.09 | 0.01 0.00 | 1.99 1.98", "In2 | 0.83 4.28 -0.09 | 0.00 -0.10 0.09 | 0.01 0.00 | 1.98 1.98", "Zn1 | 0.82 2.32 3.15 | 0.03 0.02 -0.20 | 0.02 0.00 | 1.37 1.35", "O11 | 2.56 1.43 3.39 | 0.02 0.00 0.04 | 0.02 0.00 | -1.33 -1.34", "O12 | 0.92 4.27 3.41 | 0.00 0.02 0.04 | 0.01 0.00 | -1.33 -1.34", "O13 | 0.94 2.38 5.35 | 0.01 0.01 0.02 | 0.00 0.00 | -1.34 -1.34", "Ga1 | 0.91 4.28 5.56 | 0.00 -0.01 -0.03 | 0.00 0.00 | 1.99 1.99", "Ga2 | 2.56 1.41 5.57 | 0.00 0.01 -0.04 | 0.00 0.00 | 1.99 1.99"]}, "curves_in_HSE06": {"columns": "x | Q in u½Å | the cell's energy in eV above its own minimum, of Hf_In–v_In(0) | of Hf_In–v_In(-1). Brackets mark a point that the curve leaves out, as one charge's electrons are changing their state there or before it, and a dash one that wasn't obtained.", "points": ["-1.86 | -5.59 | 2.616 | –", "-1.37 | -4.10 | 1.402 | –", "-0.89 | -2.66 | 0.595 | –", "-0.42 | -1.27 | 0.137 | (1.110)", "0.00 | 0.00 | 0.000 | (0.928)", "0.25 | 0.75 | 0.049 | 0.559", "0.50 | 1.50 | 0.195 | 0.257", "0.75 | 2.25 | 0.430 | 0.067", "1.00 | 2.99 | (0.694) | 0.000", "1.37 | 4.09 | (0.987) | 0.156", "1.71 | 5.12 | – | 0.621", "2.05 | 6.13 | – | 1.423", "2.38 | 7.13 | – | 2.627"]}, "host_crystal": {"primitive_cell_Å": ["6.6346 0.0248 0.0275", "-1.6479 2.8543 0.0000", "1.6985 0.9806 8.6074"], "supercell_matrix": [[-2, -3, 1], [0, 3, -1], [-1, -3, -1]], "nearest_image_Å": 13.2, "means_over_directions_in_r²SCAN": {"optical_permittivity": 4.05, "static_permittivity": 11.9, "mean_longitudinal_optical_phonon_meV": 70}, "masses_of_one_band_and_valley_in_HSE06": {"electron": {"density_of_states": 0.25, "harmonic_mean": 0.25}, "hole": {"density_of_states": 2.1, "harmonic_mean": 1.7}}}, "notes_on_the_results": {"notes_with_values_in_HSE06_unless_they_name_another_method": ["Hf_In–v_In(0) is never the lowest charge (a negative U), by at least 0.35 eV: +1 and -1 are equal at 1.15 eV from the valence band's edge, though their lowest states and its own aren't all on one kind of site.", "In the search for starts Hf_In–v_In(0) had another spin within 0.1 eV, so its spin is undecided.", "This Hf_In–v_In(-1) lies 0.18 eV above the lowest that was found at that charge, which lies on site 1 of In's 2 kinds (6 O at a mean 2.19 Å in the crystal) and site 2 of In's 2 kinds (6 O at a mean 2.19 Å in the crystal). The level between the two charges' lowest states, which needs a change of site, is at 0.79 eV from the valence band's edge.", "In HSE06 the carrier changes its orbital on the defect between the minima. The curves keep to one orbital, so barriers beyond that change are less sure."]}, "run_times": ["HSE06 relaxation and search for lower electronic states in our DFT code, 4 runs (167 atoms): 39 to 67 s each on one H100.", "HSE06 in our DFT code: both charges' relaxations, the points of both curves, and the searches for lower electronic states (167 atoms): 378 s on one H100.", "HSE06 relaxation of the perfect supercell, and band edges in the primitive cell, in our DFT code (168 atoms): 20 s on one H200.", "HSE06 electron–phonon couplings with the band edges in our DFT code (167 atoms): 223 s on one H100.", "DD-r²SCAN in our DFT code: both charges' relaxations, the points of both curves, and the searches for lower electronic states (167 atoms): 383 s on one H100.", "DD-r²SCAN relaxation of the perfect supercell, and band edges in the primitive cell, in our DFT code (168 atoms): 27 s on one H200.", "HISS in our DFT code: both charges' relaxations, the points of both curves, and the searches for lower electronic states (167 atoms): 504 s on one H100.", "HISS relaxation of the perfect supercell, and band edges in the primitive cell, in our DFT code (168 atoms): 41 s on one H200.", "r²SCAN in our DFT code: both charges' relaxations, the points of both curves, and the searches for lower electronic states (167 atoms): 1,827 s on 32 vCPUs (AMD EPYC 9755).", "r²SCAN relaxation of the perfect supercell, and band edges in the primitive cell, in our DFT code (168 atoms): 18 s on 32 vCPUs (AMD EPYC)."]}